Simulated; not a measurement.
{"formula": "RhSnSbO6", "space_group": "P4_2nm", "property": "Mössbauer parameters", "of": {"nucleus": "121Sb"}, "method": {"name": "r²SCAN", "program": "dft", "known_error": "In our tests its isomer shifts missed 16 measured ones by 0.5 mm/s on average, and its quadrupole couplings missed 83 measured ones of various elements, three of them Sb's, by 10% in the median."}, "notes": ["The parameters are for atoms at rest. Velocities are for the γ ray of 37.13 keV. The coupling is eQVzz, for the ground level's tabulated quadrupole moment Q of −543 mb (Stone, IAEA, INDC(NDS)-0833, 2021).", "The isomer shift is against InSb, from the density at the nucleus by a straight line that is fitted to the measured shifts of 16 sites. In our tests that line put InSb itself at +0.47 mm/s, and not at zero. How well it ranks similar crystals hasn't been tested.", "Spin–orbit coupling is left out, which can move the gradients at and beside Sn and Sb. In our tests it moved some heavy elements' by next to nothing, and Bi's in Bi₂Se₃ by over half.", "The remaining notes are on the crystal's structure and ground state.", "In our tests on compounds of Rh, Ir, Pd, Pt or Au with oxygen or a halogen, the gap in r²SCAN was typically 30 to 50% narrower than HSE06's, which may itself be too wide."], "values": {"sites": {"Sb": {"isomer_shift_mm_per_s": 7.54, "quadrupole_coupling_mm_per_s": 2.2, "Vzz_1e21_V_per_m2": -5.01, "asymmetry": 0.71, "Vzz_axis": "along c"}}}, "structure": {"cell": {"a": 4.673, "c": 9.451}, "sites": [["Rh", "2a", 0, 0, 0], ["Sn", "2a", 0, 0, 0.3331], ["Sb", "2a", 0, 0, 0.6657], ["O", "4c", 0.1891, 0.1891, 0.8299], ["O", "4c", 0.193, 0.193, 0.5037], ["O", "4c", 0.1972, 0.1972, 0.1659]], "relaxed_in": "r²SCAN", "starting_structure": "a calculated one from the Alexandria database"}, "ground_state": {"method": "r²SCAN", "program": "dft", "energy_above_hull_meV_per_atom": 2, "magnetic_order": "none"}, "notes_on_the_results": {"notes": ["By Löwdin's projections, Sb's valence shell holds 1.02 s and 1.74 p electrons, of which the p orbital along the axis of Vzz holds 0.57 electrons, and the two across it 0.58 each on average. These counts move charge from anions to cations, so they compare only between sites with like neighbours, and to about 0.03 electron. In our tests an imbalance of under 0.2 electron followed the gradient poorly. In a few test crystals an s electron was worth about −19 mm/s of shift, and a p electron +1."]}, "run_times": {"this_property": ["r²SCAN single point with electric field gradients (18 atoms, 192 k-points): 19 s on 4 vCPUs (AMD EPYC).", "r²SCAN single point (18 atoms, 192 k-points): 27 s on 4 vCPUs (AMD EPYC).", "Together these used 3.1 vCPU-minutes."]}}